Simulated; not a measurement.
{"formula": "Y4NiCr3O12", "space_group": "P-1", "property": "magnetic ground state among collinear orders", "method": {"name": "r²SCAN+U (U = 2.4 eV on Ni and 1 eV on Cr)", "program": "dft", "known_error": "On oxides and halides with a U in our tests, it told rightly whether a magnet has a net moment or is an antiferromagnet in 158 of 184, missed measured ordered moments by 0.3 μB on average, and gave an order to 10 of 11 that really have none. Its competing phases and elements may have used one too. Put on one zero, their energies agreed within 0.13 meV per atom in nine of ten, but about one magnetic run in fifty ended in another state."}, "notes": ["The moments are spins alone, and a site's is that within a sphere whose radius is about 0.4 of its atom's shortest bond.", "A label such as Cr1 counts that element's sites, in the structure's order.", "In our tests on oxides, the gap in r²SCAN with a U missed measured ones by 0.5 eV on average, and was about as often too wide as too narrow."], "caution": "Some of these results are doubtful; see the notes after them.", "structure": {"cell": {"a": 5.229, "b": 5.537, "c": 7.559, "alpha": 90.14, "beta": 90.08, "gamma": 90.07}, "sites": [["Y", "2i", 0.0172, 0.4274, 0.2495], ["Y", "2i", 0.4836, 0.9336, 0.2505], ["Ni", "1a", 0, 0, 0], ["Cr", "1b", 0, 0, 0.5], ["Cr", "1e", 0.5, 0.5, 0], ["Cr", "1h", 0.5, 0.5, 0.5], ["O", "2i", 0.1075, 0.9632, 0.7473], ["O", "2i", 0.1931, 0.6969, 0.4441], ["O", "2i", 0.203, 0.6828, 0.051], ["O", "2i", 0.3079, 0.1982, 0.4455], ["O", "2i", 0.3217, 0.208, 0.0539], ["O", "2i", 0.3934, 0.4626, 0.7511]], "relaxed_in": "r²SCAN+U (U = 2.4 eV on Ni and 1 eV on Cr)", "starting_structure": "a guess, made by putting other elements into another crystal's structure, and relaxing or resizing it with learned potentials"}, "values": {"magnetic_order": "ferrimagnetic", "kind_of_order_is_decided_in_this_method": true, "net_moment_μB_per_formula_unit": 4.0, "magnetisation_T": 0.21, "site_moments_μB": {"Ni": 1.65, "Cr1": 2.38, "Cr2": 1.75, "Cr3": -2.38, "O1": 0.04}, "list_of_orders": [{"order": "the ground state's order (spins opposed in none of the Cr1–Ni pairs at 3.78 Å, all of the Cr2–Cr3 pairs at 3.78 Å, none of the Cr2–Ni pairs at 3.81 Å and all of the Cr1–Cr3 pairs at 3.81 Å)", "energy_meV_per_magnetic_atom": -9.7}, {"order": "spins opposed in half of the Cr1–Ni pairs at 3.78 Å, half of the Cr2–Cr3 pairs at 3.78 Å, none of the Cr2–Ni pairs at 3.81 Å and all of the Cr1–Cr3 pairs at 3.81 Å", "energy_meV_per_magnetic_atom": -8.3}, {"order": "spins opposed in all of the Cr1–Ni pairs at 3.78 Å, none of the Cr2–Cr3 pairs at 3.78 Å, none of the Cr2–Ni pairs at 3.81 Å and all of the Cr1–Cr3 pairs at 3.81 Å", "energy_meV_per_magnetic_atom": -7.2}, {"order": "parallel spins", "energy_meV_per_magnetic_atom": 0}, {"order": "spins opposed in all of the Cr1–Ni pairs at 3.78 Å, all of the Cr2–Cr3 pairs at 3.78 Å, all of the Cr2–Ni pairs at 3.81 Å and all of the Cr1–Cr3 pairs at 3.81 Å", "energy_meV_per_magnetic_atom": 0.7}, {"order": "Cr opposed to Ni (spins opposed in all of the Cr1–Ni pairs at 3.78 Å, none of the Cr2–Cr3 pairs at 3.78 Å, all of the Cr2–Ni pairs at 3.81 Å and none of the Cr1–Cr3 pairs at 3.81 Å)", "energy_meV_per_magnetic_atom": 9.8}]}, "ground_state": {"method": "r²SCAN+U", "program": "dft", "energy_above_hull_meV_per_atom": 4}, "notes_on_the_results": {"notes": ["By their coarse meshes of k-points, the list's energies can be several meV off.", "Spins are opposed in all of the Cr2–Cr3 pairs at 3.78 Å and in all of the Cr1–Cr3 pairs at 3.81 Å. The pairs that O bridges at over 140° are Cr–O–Cr at 3.78 Å (145°) and 3.81 Å (145 to 146°), all opposed; and Cr–O–Ni at 3.78 Å (145°) and 3.81 Å (145 to 146°), all parallel.", "This is the lowest state found from 40 collinear starts. The list's distances and energies, per Ni or Cr atom, are from rougher runs with fewer k-points, on the structure relaxed from parallel spins. With the two compared states relaxed and with the full k-points, this state lies 10.2 meV per Ni or Cr atom below parallel spins. The list leaves out further states, from −4.4 up.", "The electrons with a U may settle in several states, and this is the lowest that a search found in this cell."]}}